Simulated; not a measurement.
{"formula": "Zr2Se2S", "space_group": "C2/c", "property": "plasma frequency and Fermi velocity", "method": {"name": "r²SCAN", "program": "The DFT code and BoltzTraP2 26.3.1", "known_error": "In our tests on 28 metals, its plasma frequencies missed the measured ones by 13% in the median and were mostly too high, most of all in the magnets Fe and FeSn, at 1.7 and 2.6 times the measured."}, "notes": ["BoltzTraP2 interpolated the bands from 1957 irreducible k-points. The sums over the Fermi surface are at 300 K, without spin–orbit coupling. The plasma frequency is Drude's, unscreened. All electrons are taken to have one mean free path λ, which isn't calculated. Correlations that make electrons heavier are left out."], "structure": {"cell": {"a": 6.473, "b": 11.337, "c": 6.448, "beta": 108.86}, "sites": [["Zr", "8f", 0.2325, 0.0781, 0.0047], ["Se", "4e", 0, 0.4087, 0.25], ["Se", "4e", 0, 0.748, 0.25], ["S", "4e", 0, 0.0857, 0.25]], "relaxed_in": "r²SCAN", "starting_structure": "a calculated one from the Alexandria database"}, "values": {"plasma_frequency_eV": 3.18, "rms_fermi_velocity_1e5_m_per_s": 4.15, "resistivity_times_mean_free_path_1e-16_ohm_m2": 21.7, "lowest_plasma_frequency_eV": 2.39, "highest_plasma_frequency_eV": 4.05, "resistivity_times_mean_free_path_along_best_axis_1e-16_ohm_m2": 14.8, "resistivity_times_mean_free_path_along_worst_axis_1e-16_ohm_m2": 35.0}, "ground_state": {"method": "r²SCAN", "program": "dft", "energy_above_hull_meV_per_atom": 60, "magnetic_order": "none"}, "notes_on_the_results": {"notes": ["The plasma frequency is 4.05 eV at 18° from the normal to the ab plane, 2.88 at 18° from a and 2.39 along b, with a root mean square of 3.18. On their own k-mesh, these sums have 0.50 states per eV and atom at the Fermi level.", "The resistivity times λ is 14.8 × 10⁻¹⁶ Ω m² at 10° from the normal to the ab plane, 23.7 at 10° from a and 35.0 along b, with a harmonic mean of 21.7.", "The remaining notes are on the crystal's structure and ground state.", "Another structure of this formula, one from Alexandria in space group Immm, lies 18 meV per atom below the crystal."]}, "run_times": {"this_property": ["r²SCAN single point with band energies, 7 runs (10 atoms, 6×6×6 k-mesh): from 16 s (bands at 100 k-points) to 66 s (bands at 1,957 k-points) on 16 vCPUs (Intel Xeon), summing to 3.9 min.", "BoltzTraP2, band interpolation and Boltzmann transport, 4 runs (10 atoms, 4 bands): from 2 s (100 irreducible k-points) to 14 s (1,957 irreducible k-points) on 4 vCPUs (AMD EPYC), summing to 21 s.", "Together these used 64 vCPU-minutes."]}}